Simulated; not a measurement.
{"formula": "Y8PtSe3S4", "space_group": "R-3m", "property": "Bader charges", "method": {"name": "r²SCAN, with Bader's analysis of the density", "program": "our DFT code", "known_error": "In our tests on over 100 crystals, our DFT code's and VASP's mean charges of an element differed by 0.01 e in the median, and by about 0.3 e at most, in perchlorates, where our DFT code's match a calculation with all the electrons."}, "notes": ["Sites are numbered by element in the order of the structure's list, and are given only where an element's atoms differ by 0.05 e or more.", "A Bader charge is not an oxidation state: in a salt it's usually smaller, and in an alloy it also counts how the atoms share the space.", "Our own script averages the atoms' charges, and gives any maximum of the density on a bond between two like atoms of a non-metal or metalloid to those atoms.", "Electrons between the atoms, as in an electride, count as an atom's unless the density has a maximum there.", "The values leave out spin–orbit coupling."], "structure": {"cell": {"a": 8.021, "c": 19.618}, "sites": [["Y", "6c", 0, 0, 0.2433], ["Y", "18h", 0.1605, 0.8395, 0.0851], ["Pt", "3a", 0, 0, 0], ["Se", "9e", 0.5, 0, 0], ["S", "3b", 0, 0, 0.5], ["S", "9d", 0.5, 0, 0.5]], "relaxed_in": "r²SCAN", "starting_structure": "a calculated one from the Alexandria database"}, "values": {"mean_charges_e": {"Y": 1.75, "Pt": -2.52, "Se": -1.57, "S": -1.69}, "charges_of_unlike_sites_e": {"S1": -1.58, "S2": -1.72}, "mean_basin_volumes_Å3": {"Y": 15.5, "Pt": 34.8, "Se": 31.1, "S": 28.0}}, "ground_state": {"method": "r²SCAN", "program": "our DFT code", "energy_above_hull_meV_per_atom": 15, "magnetic_order": "none"}, "run_times": {"this_property": ["Our DFT code, r²SCAN single point with Bader charges (16 atoms, 676 k-points): 20 s on 16 vCPUs (AMD EPYC)."]}}